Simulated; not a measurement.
{"formula": "BaWN3", "space_group": "P2", "property": "relaxed structure and formation energy", "method": {"name": "r²SCAN", "program": "our DFT code", "known_error": "On compounds other than oxides and halides in our tests, it missed measured formation enthalpies by 0.06 eV per atom and volumes by 1.6% on average. Its competing phases and elements may have used any of our builds. Put on one zero, their energies agreed within 0.13 meV per atom in nine of ten, but about one magnetic run in fifty ended in another state."}, "notes": ["The values with spin–orbit coupling rest on a further run, with no atom moved. All the others leave it out. In our tests on six compounds, our DFT code and VASP differed by 0.01 eV per atom on average in the coupling's effect on the formation energy.", "The hull is built from a list of measured and predicted phases of these elements, in the same method. Most of those were relaxed by a learned potential and then loosely by DFT, which in a few left the potential's cell as it was.", "In our tests the cohesive energies of 22 transition metals missed by 0.4 eV per atom on average, and a compound carries its elements' errors in proportion.", "A label such as N1 counts that element's sites, in the structure's order.", "The formation energy is relative to bcc Ba, bcc W and N₂ molecules.", "The gap in r²SCAN is typically 20 to 30% too narrow, by our tests."], "values": {"formation_energy_eV_per_atom": -0.744, "energy_above_hull_meV_per_atom": 86, "cohesive_energy_eV_per_atom": 5.62, "band_gap_eV": 1.21, "gap_is_direct": false, "least_direct_gap_eV": 1.52, "density_g_per_cm3": 6.5, "volume_Å3_per_atom": 18.57, "magnetic_order": "none", "formation_energy_with_spin_orbit_eV_per_atom": -0.733, "band_gap_with_spin_orbit_eV": 1.21, "least_direct_gap_with_spin_orbit_eV": 1.53, "dimensions_of_bonding": 3, "is_polar": true, "nearest_neighbours_Å": {"N–N": 1.33, "W–N": 1.77, "Ba–N": 2.69}, "neighbours": {"Ba": "8 N at 2.69 to 3.62 Å [2 more N at 4.07 to 4.17 Å]", "W": "4 N at 1.77 to 1.94 Å and 1 W at 3.44 Å [WN₄ tetrahedron, angles 102 to 115°]", "N1": "2 W at 1.90 Å (146° apart) and 2 Ba at 2.82 Å", "N2": "2 W at 1.94 Å (125° apart) and 2 Ba at 3.10 Å", "N3": "1 N at 1.33 Å, 1 W at 1.86 Å (N–N–W 143°) and 2 Ba at 2.81 and 2.97 Å", "N4": "1 W at 1.77 Å and 4 Ba (2 at 2.69 to 2.74 and 2 at 3.36 to 3.62 Å)"}, "shortest_distances_of_other_pairs_Å": {"Ba–W": 3.71, "Ba–Ba": 3.77}, "lowest_mixture_of_other_formulas": [{"formula": "Ba2W2N5", "space_group": "C2/m", "share_of_atoms": 0.9, "formation_energy_eV_per_atom": -0.921, "structure_is_from": "Alexandria"}, {"formula": "N2", "space_group": "Pa-3", "share_of_atoms": 0.1, "formation_energy_eV_per_atom": -0.016, "structure_is_from": "the Materials Project"}], "energy_above_that_mixture_meV_per_atom": 86}, "structure": {"cell": {"a": 5.62, "b": 5.628, "c": 5.917, "beta": 97.12}, "sites": [["Ba", "2e", 0.2427, 0, 0.2636], ["W", "2e", 0.2374, 0.5367, 0.8167], ["N", "1a", 0, 0.6362, 0], ["N", "1c", 0.5, 0.3768, 0], ["N", "2e", 0.076, 0.339, 0.596], ["N", "2e", 0.3152, 0.8083, 0.6925]], "relaxed_in": "r²SCAN", "before_relaxation": {"source": "a calculated one from the Alexandria database", "space_group": "P1", "cell": {"a": 5.669, "b": 5.68, "c": 6.016, "alpha": 90.94, "beta": 97.31, "gamma": 90.24}, "sites": [["Ba", "1a", 0, 0, 0], ["Ba", "1a", 0.4868, 0.0003, 0.5286], ["W", "1a", 0.0053, 0.5429, 0.4401], ["W", "1a", 0.4772, 0.539, 0.0761], ["N", "1a", 0.1703, 0.3507, 0.6574], ["N", "1a", 0.2397, 0.6454, 0.2564], ["N", "1a", 0.3124, 0.3413, 0.8509], ["N", "1a", 0.5584, 0.8071, 0.9514], ["N", "1a", 0.7382, 0.3809, 0.2581], ["N", "1a", 0.9285, 0.8139, 0.5702]]}}, "notes_on_the_results": {"notes": ["DFT reaches this structure both by itself and after a learned potential has taken the relaxation's first steps. No distortion of lower symmetry was looked for, except any that an order of spins or orbitals brings, so the crystal may be unstable against one.", "The crystal's relaxation began in space group P1 with 10 atoms in the primitive cell, and ended within 0.03 Å of the higher symmetry of space group P2.", "Through its 8 N, Ba shares faces with 3 Ba, edges with 1 Ba and 2 W, and corners with 4 Ba and 6 W. Through its 4 N, W shares edges with 2 Ba, and corners with 6 Ba and 2 W (W–N–W 125 to 146°).", "Another structure of this formula, one from the Materials Project in space group P2_1/c, lies 49 meV per atom below the crystal. That structure has a formation energy of −0.793 eV per atom and 16.8 Å³ per atom, and is listed with 20 atoms in its primitive cell. On its own mesh of k-points, that structure's gap is 1.8 eV in r²SCAN.", "No moments survive from a start with parallel spins.", "The band gap is indirect, from the zone-boundary point k = (0.5, 0, −0.5) to the zone-boundary point k = (0, 0.5, 0). The least direct gap lies at the zone-boundary point k = (0, 0.5, 0). Here k is in the reciprocal axes of the conventional cell."]}, "run_times": {"relaxation_and_ground_state": ["The learned potential PET-MAD, first guess at the structure, which DFT may not use (10 atoms): 12 s on 4 vCPUs (Intel Xeon).", "Our DFT code, r²SCAN single point, 3 runs (10 atoms): from 17 s (36 k-points) to 34 s (48 k-points, spin-polarised) on 4 vCPUs (Intel Xeon), summing to 84 s.", "Our DFT code, r²SCAN relaxation, 2 runs (10 atoms): 22 s (48 k-points, 12 steps) and 26 s (200 k-points, 2 steps) on 16 vCPUs (Intel Xeon).", "Our DFT code, r²SCAN relaxation (10 atoms, 36 k-points, 6 steps): 31 s on 4 vCPUs (Intel Xeon).", "Our DFT code, r²SCAN single point with band energies (10 atoms, 48 k-points, bands at 190 k-points): 19 s on 16 vCPUs (Intel Xeon).", "Our DFT code, r²SCAN single point with band energies (10 atoms, 48 k-points, bands at 45 k-points): 22 s on 4 vCPUs (Intel Xeon).", "Our DFT code, r²SCAN+SOC single point with band energies (10 atoms, 36 k-points, bands at 13 k-points): 18 s on 16 vCPUs (Intel Xeon).", "Together these used 33 vCPU-minutes."]}}